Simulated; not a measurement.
{"formula": "FePt6Ag", "space_group": "P4/mmm", "property": "Bader charges", "method": {"name": "r²SCAN, with Bader's analysis of the density", "program": "our DFT code", "known_error": "In our tests on over 100 crystals, our DFT code's and VASP's mean charges of an element differed by 0.01 e in the median, and by about 0.3 e at most, in perchlorates, where our DFT code's match a calculation with all the electrons."}, "notes": ["Sites are numbered by element in the order of the structure's list, and are given only where an element's atoms differ by 0.05 e or more.", "A Bader charge is not an oxidation state: in a salt it's usually smaller, and in an alloy it also counts how the atoms share the space.", "Our own script averages the atoms' charges, and gives any maximum of the density on a bond between two like atoms of a non-metal or metalloid to those atoms.", "Electrons between the atoms, as in an electride, count as an atom's unless the density has a maximum there.", "The values leave out spin–orbit coupling.", "The remaining notes are on the crystal's structure and ground state.", "r²SCAN puts the magnetic metals Cr, Fe and Co too low in energy beside many of their compounds, so one that has been made can seem unstable, most of all where that element is among its competing phases.", "r²SCAN can give a metal moments that are too large, or that the real one lacks, and can choose the wrong order."], "structure": {"cell": {"a": 3.937, "c": 7.815}, "sites": [["Fe", "1a", 0, 0, 0], ["Pt", "1c", 0.5, 0.5, 0], ["Pt", "1d", 0.5, 0.5, 0.5], ["Pt", "4i", 0, 0.5, 0.2393], ["Ag", "1b", 0, 0, 0.5]], "relaxed_in": "r²SCAN", "starting_structure": "a calculated one from the Alexandria database"}, "values": {"mean_charges_e": {"Fe": 1.08, "Pt": -0.23, "Ag": 0.32}, "charges_of_unlike_sites_e": {"Pt1": -0.26, "Pt2": -0.17, "Pt3": -0.24}, "mean_basin_volumes_Å3": {"Fe": 9.3, "Pt": 16.4, "Ag": 13.5}}, "ground_state": {"method": "r²SCAN", "program": "our DFT code", "energy_above_hull_meV_per_atom": 30, "magnetic_order": "ferromagnetic"}, "run_times": {"this_property": ["Our DFT code, r²SCAN single point with Bader charges (8 atoms, 810 k-points, spin-polarised): 83 s on 4 vCPUs (AMD EPYC)."]}}